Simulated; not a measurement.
{"formula": "HfZrO4", "space_group": "P-1", "property": "a dopant's or impurity's charge states, levels and formation energy", "of": {"defect": "Ce on Hf's site"}, "series": ["Guests on Hf's site in HfZrO4 (P-1)", "Ce on Hf's site in different crystals"], "results": {"r²SCAN": {"method": {"name": "r²SCAN supercell at one k-point, searched from several starting structures in PBEsol, corrected for its size, and set against HSE06's band edges, with the energies of the states that are stable or nearly so from a larger supercell of 144 atoms", "program": "VASP 6.6.1 for the supercells and the alignment of the band edges, and our DFT code for the host's permittivities, gap in HSE06 and competing phases, with our own scripts for the search, the relaxations and the size correction", "known_error": "Levels of a 4f shell weren't checked against measurement. In r²SCAN, Eu's lay 1.1 and 2.9 eV nearer the valence band, in two crystals, than an empirical model of spectra puts them. Formation energies were checked only for 8 interstitial 3d metals in Si, and were 0.43 eV (16%) from measured ones on average, and mostly too low.", "formation_energies": "They are VASP's, all lowered by 0.18 eV, which is our DFT code's difference from it on single points at a charge of 0, each with its own elements. That is because VASP's PAW files here are lighter."}, "values": {"host_band_gap_in_HSE06_eV": 5.38, "stable_charges": [0, -1], "further_charges_may_be_stable": true, "transition_levels": [{"charges": "0/-1", "above_valence_band_eV": 3.74, "below_conduction_band_eV": 1.63}], "formation_energy_with_fermi_level_at_valence_band_top_eV": {"0": 0.88, "-1": 4.62}, "formation_energy_with_fermi_level_in_mid_gap_eV": 0.88, "growth_for_these_energies": {"favours_the_defect": "most", "chemical_potentials_from_elements_at_0_K_eV": {"Ce": -8.97, "Hf": -9.21}, "in_equilibrium_with": ["solid CeO₂ from the Materials Project", "solid HfO₂ from the Materials Project"]}, "unpaired_electrons": {"0": 0, "-1": 1}}, "bader_charges": {"method": "Bader's partition of r²SCAN's density in our DFT code, on VASP's structures and spins, in units of e. They are usually much smaller than formal charges.", "by_the_cell's_charge": {"+2": {"guest": 2.41, "atom_that_it_replaces": 2.73, "nearest_neighbours": [{"element": "O", "count": 6, "mean_charge": -1.3, "in_the_perfect_crystal": -1.36}]}, "0": {"guest": 2.41, "atom_that_it_replaces": 2.73, "nearest_neighbours": [{"element": "O", "count": 7, "mean_charge": -1.31, "in_the_perfect_crystal": -1.36}]}, "−1": {"guest": 2.12, "atom_that_it_replaces": 2.73, "nearest_neighbours": [{"element": "O", "count": 7, "mean_charge": -1.34, "in_the_perfect_crystal": -1.36}]}}}, "second_code": {"method": "Our DFT code repeated the stable states in r²SCAN as single points on VASP's structures and spins, with its own PAW files and its own energies of the elements. It then searched each for a lower electronic state, with the spin free and the atoms held. The structures, the band edges, any change in a larger supercell and any hydrogen-like estimate are taken from the first calculation, so those aren't checked.", "levels_above_valence_band": {"(0/−1)": {"VASP_eV": 3.74, "dft_eV": 3.78, "difference_as_percent_of_the_gap": 0.6}}, "formation_energy_from_the_elements_in_mid_gap": {"VASP_eV": 1.3, "dft_eV": 1.12, "difference_as_percent": -14.2}, "search_by_charge": {"+2": "It found no state more than 0.05 eV lower.", "0": "It found no state more than 0.05 eV lower.", "−1": "It found no state more than 0.05 eV lower."}}, "g0w0": {"method": "Our DFT code ran G₀W₀ from r²SCAN, without spin–orbit coupling, on the host's own cell, with a k-mesh of 3×3×3, and on the defect's closed shells, with the supercell's 72 sites and one k-point. A closed shell's quasiparticle gives the level with the atoms held, and our own code corrects that for the cell's size, taking its charge as a point. VASP's energy of the relaxation that follows is added where an electron leaves, and subtracted where one arrives. A level that takes several electrons at once is the mean of its steps. These levels weren't converged in the cell's size or checked against measurements, and a d or f level can depend strongly on the functional from which G₀W₀ starts.", "host's_gap_eV": 5.74, "levels": {"(0/−1)": {"r²SCAN's_level_as_percent_of_HSE06's_gap": 70, "G₀W₀'s_level_above_its_valence_band_eV": 3.62, "as_percent_of_its_gap": 63, "steps": [{"from_charge": 0, "to_charge": -1, "G₀W₀'s_level_with_the_atoms_held_eV": 4.38, "r²SCAN's_relaxation_energy_eV": 0.74, "change_in_a_larger_supercell_eV": -0.03}]}}}}, "HSE06": {"method": {"name": "HSE06 supercell at one k-point, with the atoms relaxed from where r²SCAN left them after a search in PBEsol, and corrected for its size, with r²SCAN's changes of energy in a larger supercell of 144 atoms", "program": "Our DFT code, after the semilocal runs in VASP 6.6.1, with our own scripts for the search, the relaxations and the size correction", "known_error": "Levels of a 4f shell weren't checked against measurement. In r²SCAN, Eu's lay 1.1 and 2.9 eV nearer the valence band, in two crystals, than an empirical model of spectra puts them."}, "values": {"host_band_gap_eV": 5.45, "stable_charges": [0, -1], "further_charges_may_be_stable": true, "transition_levels": [{"charges": "0/-1", "above_valence_band_eV": 3.58, "below_conduction_band_eV": 1.87}], "capture_of_a_carrier": {"charge_before": -1, "captures": "hole", "zero_phonon_line_eV": 3.58, "relaxation_energy_eV": 0.99, "mean_phonon_energy_meV": 78, "huang_rhys_factor": 12.8, "classical_barrier_to_nonradiative_capture_eV": 1.68, "emission_peak_if_radiative_eV": 2.58, "emission_width_at_300_K_eV": 0.69}}}, "DD-RSH-CAM": {"method": {"name": "DD-RSH-CAM supercell at one k-point, with the atoms relaxed from where r²SCAN left them after a search in PBEsol, and corrected for its size, with r²SCAN's changes of energy in a larger supercell of 144 atoms", "program": "Our DFT code, after the semilocal runs in VASP 6.6.1, with our own scripts for the search, the relaxations and the size correction", "known_error": "Levels of a 4f shell weren't checked against measurement. In r²SCAN, Eu's lay 1.1 and 2.9 eV nearer the valence band, in two crystals, than an empirical model of spectra puts them."}, "values": {"host_band_gap_eV": 6.53, "stable_charges": [0, -1], "further_charges_may_be_stable": true, "transition_levels": [{"charges": "0/-1", "above_valence_band_eV": 4.39, "below_conduction_band_eV": 2.14}], "capture_of_a_carrier": {"charge_before": -1, "captures": "hole", "zero_phonon_line_eV": 4.39, "relaxation_energy_eV": 1.14, "mean_phonon_energy_meV": 79, "huang_rhys_factor": 14.5, "classical_barrier_to_nonradiative_capture_eV": 2.31, "emission_peak_if_radiative_eV": 3.25, "emission_width_at_300_K_eV": 0.74}}}}, "formation_energy_from_the_elements_in_mid_gap": {"about": "The guest comes from its element at 0 K, and any atom that it replaces returns to its own, so no compound limits their chemical potentials. The Fermi level is in the middle of HSE06's gap, and each method has its own lowest charge there. The elements have r²SCAN's structures and magnetic orders in each method, but for weak moments and moves worth under 0.05 eV, and any change that r²SCAN found in a larger supercell is added in each. Unless it's noted otherwise, the r²SCAN and rev-vdW-DF2 values are VASP's, shifted by our DFT code's difference from it on single points in r²SCAN. The HSE06 value comes from the same code and supercells as its levels, with no dispersion forces. The rev-vdW-DF2 value comes from single points in VASP on r²SCAN's structures and spins, at each charge within 0.5 eV of the lowest in r²SCAN. HSE06's and rev-vdW-DF2's formation energies haven't been checked against measurements. HSE06's value rests on elemental Ce and Hf, and a hybrid is poorly suited to a metal with partly filled d bands.", "r²SCAN": {"program": "VASP, shifted towards our DFT code", "charge": 0, "energy_eV": 1.12}, "HSE06": {"program": "our DFT code", "charge": 0, "energy_eV": 0.53, "by_charge_with_fermi_level_at_valence_band_top_eV": {"0": 0.53, "−1": 4.1}}, "rev-vdW-DF2": {"program": "VASP, shifted towards our DFT code", "charge": 0, "energy_eV": 1.09}, "agreement": {"on_the_sign": "they agree", "spread_eV": 0.59, "spread_as_percent_of_the_mean_size": 65}}, "explaining_quantities": {"about": "These are for the first supercell, and the charges that came out stable, except those whose energy is only an estimate. Each functional relaxes from the last one's structure, and stops once it's predicted to gain under 8 meV more (16 in r²SCAN, after its first step), so distances may be a few hundredths of an Å off its own minimum, or still the last one's. One k-point can split bonds that should be equal, by as much as 6% for a soft centre in a narrow gap, and so a splitting of that size doesn't show a real distortion. A guest's move off its site may be false too. Orbitals are Kohn–Sham ones at the supercell's one k-point, which misses the band edges, and count from that functional's own valence-band top with no correction for the cell's charge, so they aren't transition levels. The nearest atoms needn't all be bonded.", "host_band_edges_on_r²SCAN's_structure_with_the_mean_potentials_aligned": {"r²SCAN": {"valence_band_top_eV": 0.0, "conduction_band_bottom_eV": 4.29}, "HSE06": {"valence_band_top_eV": -0.7, "conduction_band_bottom_eV": 4.68}}, "host_static_permittivity_in_r²SCAN_principal_values": [15.5, 19.6, 21.4], "r²SCAN": {"moments_and_shares": "within VASP's atomic spheres", "nearest_atoms_of_the_replaced_atom_Å": {"O": [2.04, 2.05, 2.13, 2.14, 2.15, 2.23, 2.25]}, "by_charge": {"+2": {"is_settled": false, "nearest_atoms_Å": {"O": [2.12, 2.13, 2.17, 2.3, 2.3, 2.33, 3.0]}, "guest_off_its_site_Å": 0.13, "largest_move_of_a_host_atom_Å": 0.83, "the_cell's_moment_μB": 0, "highest_filled_orbital": {"eV": -0.06, "percent_on_the_guest": 0}, "lowest_empty_orbital": {"eV": 2.12, "percent_on_the_guest": 96}}, "0": {"no_atom_moved_in_this_functional": true, "nearest_atoms_Å": {"O": [2.14, 2.15, 2.25, 2.27, 2.31, 2.33, 2.38]}, "guest_off_its_site_Å": 0.06, "largest_move_of_a_host_atom_Å": 0.15, "the_cell's_moment_μB": 0, "highest_filled_orbital": {"eV": -0.06, "percent_on_the_guest": 0}, "lowest_empty_orbital": {"eV": 2.37, "percent_on_the_guest": 98}}, "-1": {"nearest_atoms_Å": {"O": [2.22, 2.24, 2.32, 2.36, 2.39, 2.41, 2.44]}, "guest_off_its_site_Å": 0.08, "largest_move_of_a_host_atom_Å": 0.24, "the_cell's_moment_μB": 1, "moment_on_the_guest_μB": 0.91, "highest_filled_orbital": {"eV": 4.01, "percent_on_the_guest": 95}, "lowest_empty_orbital": {"eV": 4.51, "percent_on_the_guest": 5}}}}, "HSE06": {"moments_and_shares": "Hirshfeld's and Voronoi's, in our DFT code", "nearest_atoms_of_the_replaced_atom_Å": {"O": [2.05, 2.06, 2.14, 2.14, 2.16, 2.24, 2.25]}, "by_charge": {"+2": {"is_settled": false, "nearest_atoms_Å": {"O": [2.11, 2.12, 2.16, 2.28, 2.3, 2.31, 3.01]}, "guest_off_its_site_Å": 0.14, "largest_move_of_a_host_atom_Å": 0.84, "the_cell's_moment_μB": 0, "highest_filled_orbital": {"eV": -0.06, "percent_on_the_guest": 0}, "lowest_empty_orbital": {"eV": 4.0, "percent_on_the_guest": 88}}, "0": {"nearest_atoms_Å": {"O": [2.13, 2.14, 2.24, 2.25, 2.3, 2.33, 2.37]}, "guest_off_its_site_Å": 0.06, "largest_move_of_a_host_atom_Å": 0.13, "the_cell's_moment_μB": 0, "highest_filled_orbital": {"eV": -0.07, "percent_on_the_guest": 0}, "lowest_empty_orbital": {"eV": 4.23, "percent_on_the_guest": 93}}, "-1": {"nearest_atoms_Å": {"O": [2.22, 2.23, 2.31, 2.36, 2.4, 2.4, 2.43]}, "guest_off_its_site_Å": 0.09, "largest_move_of_a_host_atom_Å": 0.24, "the_cell's_moment_μB": 1, "moment_on_the_guest_μB": 0.98, "highest_filled_orbital": {"eV": 3.39, "percent_on_the_guest": 94}, "lowest_empty_orbital": {"eV": 5.7, "percent_on_the_guest": 1}}}}, "DD-RSH-CAM": {"moments_and_shares": "Hirshfeld's and Voronoi's, in our DFT code", "nearest_atoms_of_the_replaced_atom_Å": {"O": [2.05, 2.06, 2.13, 2.14, 2.15, 2.26, 2.26]}, "by_charge": {"+2": {"is_settled": false, "nearest_atoms_Å": {"O": [2.11, 2.13, 2.15, 2.27, 2.31, 2.31, 3.02]}, "guest_off_its_site_Å": 0.15, "largest_move_of_a_host_atom_Å": 0.85, "the_cell's_moment_μB": 0, "highest_filled_orbital": {"eV": -0.06, "percent_on_the_guest": 0}, "lowest_empty_orbital": {"eV": 6.02, "percent_on_the_guest": 59}}, "0": {"nearest_atoms_Å": {"O": [2.14, 2.14, 2.24, 2.25, 2.28, 2.34, 2.35]}, "guest_off_its_site_Å": 0.06, "largest_move_of_a_host_atom_Å": 0.13, "the_cell's_moment_μB": 0, "highest_filled_orbital": {"eV": -0.07, "percent_on_the_guest": 0}, "lowest_empty_orbital": {"eV": 6.51, "percent_on_the_guest": 73}}, "-1": {"nearest_atoms_Å": {"O": [2.22, 2.23, 2.31, 2.37, 2.39, 2.41, 2.42]}, "guest_off_its_site_Å": 0.1, "largest_move_of_a_host_atom_Å": 0.25, "the_cell's_moment_μB": 1, "moment_on_the_guest_μB": 0.99, "highest_filled_orbital": {"eV": 2.34, "percent_on_the_guest": 94}, "lowest_empty_orbital": {"eV": 6.78, "percent_on_the_guest": 1}}}}}, "structure": {"host": {"relaxed_in": "r²SCAN", "relaxed_by": "our DFT code", "cell": {"a": 5.133, "b": 5.204, "c": 5.312, "alpha": 89.89, "beta": 80.57, "gamma": 89.85}, "sites": [["Hf", "2i", 0.2229, 0.4587, 0.2084], ["Zr", "2i", 0.2246, 0.0427, 0.7095], ["O", "2i", 0.0505, 0.7554, 0.9784], ["O", "2i", 0.052, 0.7403, 0.4782], ["O", "2i", 0.4289, 0.167, 0.3435], ["O", "2i", 0.4318, 0.3345, 0.8447]], "starting_structure": "an ordered model of a disordered alloy, made by putting other elements into a structure from the Materials Project or the Crystallography Open Database and relaxing it with the learned potential PET-OMat"}, "defect_in_r²SCAN": {"supercell_vectors_Å": [[-6.006, 5.199, -5.218], [-6.042, -5.209, -5.214], [-3.35, 0.023, 10.493]], "the_16_nearest_atoms_from_the_guest_by_charge_Å": {"+2, not settled": [["O", 1.81, 0.94, -0.58], ["O", 1.14, -1.72, 0.55], ["O", -0.73, 1.46, 1.43], ["O", -1.53, -1.27, -1.16], ["O", -1.13, 1.5, -1.34], ["O", -1.19, -1.15, 1.64], ["O", 0.68, -0.69, -2.84], ["Zr", -2.26, 2.54, 0.34], ["Zr", 0.43, -2.3, 2.54], ["O", 2.15, 1.78, 2.13], ["Hf", -2.66, 0.34, -2.29], ["Zr", -2.25, -2.72, 0.35], ["Hf", -1.8, 0.35, 3.04], ["O", -3.39, 0.99, -0.41], ["Hf", 2.62, 0.41, -2.43], ["O", 1.62, -0.75, 3.2]], "0": [["O", 1.83, 1.05, -0.36], ["O", 1.15, -1.67, 0.72], ["O", -0.74, 1.5, 1.5], ["O", 0.77, -0.73, -2.0], ["O", -1.67, -1.21, -1.05], ["O", -1.2, 1.56, -1.24], ["O", -1.22, -1.12, 1.71], ["Hf", 2.49, 0.38, -2.25], ["Zr", -2.29, 2.58, 0.44], ["Zr", 0.41, -2.24, 2.64], ["Zr", -0.48, -2.23, -2.64], ["Hf", -2.71, 0.37, -2.18], ["Zr", -2.27, -2.67, 0.43], ["O", -3.44, 1.01, -0.26], ["Hf", -1.82, 0.4, 3.07], ["O", 2.15, 1.89, 2.31]], "-1": [["O", 1.92, 1.05, -0.39], ["O", 1.17, -1.76, 0.73], ["O", -0.78, 1.54, 1.55], ["O", 0.79, -0.74, -2.1], ["O", -1.24, 1.6, -1.28], ["O", -1.73, -1.26, -1.1], ["O", -1.24, -1.16, 1.74], ["Hf", 2.48, 0.37, -2.26], ["Zr", -2.28, 2.57, 0.42], ["Zr", 0.43, -2.25, 2.61], ["Hf", -2.7, 0.35, -2.19], ["Zr", -0.47, -2.23, -2.65], ["Zr", -2.24, -2.67, 0.41], ["Hf", -1.82, 0.38, 3.06], ["O", -3.44, 0.99, -0.26], ["O", 2.15, 1.88, 2.3]]}}}, "notes": {"on all the methods": ["Charges from +2 to −2 were calculated, in a supercell of 72 atoms whose images lie 9.5 Å apart. There, at one mean-value k-point, away from Γ, VASP relaxed 70 defect structures with PBEsol, and then, with r²SCAN, the best at each charge that the defect held. A relaxation stops, often at its first step in the second functional, once it is predicted to gain under 4 meV more in the first or 8 meV in the second (16 after its first step), and that gain is counted. One that runs out of steps may have up to 50 meV left. The size correction (after Kumagai and Oba) uses a static permittivity of 16 to 21 by axis. Of the structures in PBEsol, 20 began from random distortions, at charges of +2, 0 and −1, and eleven of these came to no usable end. Where PBEsol left other forms near the best there, the lowest few were relaxed in r²SCAN too. Last, one in PBEsol began from the best structure of a nearby charge. That stage, with its finds carried to nearby charges, lowered the first supercell's own state by 0.18 eV at +2.", "An electron that might trap itself beside it wasn't sought.", "This Ce has no valence electron left to give once the defect's charge is 0, so at +2 the further holes are on the host's atoms.", "Only the nearest neighbours are listed, so longer bonds may be left out.", "Every value leaves out spin–orbit coupling, which in r²SCAN hardly changes the host's gap.", "The host was relaxed with its symmetry kept. On a coarser k-mesh that both codes took, VASP's gap with the supercell's PAW files differs from our DFT code's in HSE06 by −0.027 eV (−0.5%), and in DD-RSH-CAM by −0.047 eV (−0.7%). The conduction-band bottom is set by our DFT code's gap, so depths below it from VASP's cells would change by as much against VASP's own.", "DD-RSH-CAM's share of exact exchange comes from the electronic permittivity in r²SCAN, and wasn't made self-consistent. Fitted to the screening in the random-phase approximation on r²SCAN's bands, its inverse range is 1.49 Å⁻¹.", "The search can still miss a lower structure. In 91 settled defects of a random sample, twelve further random starting structures at each charge that they held lowered the least energy at some Fermi level by over 0.1 eV in 11, in r²SCAN's first supercell. The median of those falls was 0.4 eV (17% of the gap), and the largest 1.9 eV. Counting unstable charges too, 27 of 424 states fell by over 0.1 eV. This record's values include no such further random structures.", "At a charge of +2, the stage with random starts replaced the search's earlier state, for a gain of under 0.5 eV. That earlier state didn't go on to any larger supercell or hybrid, where it could be the lower. ", "To scale any error here, 0.1 eV is 1.9% of this crystal's gap in HSE06. The tests and other runs of ours that the methods' notes cite mostly used earlier builds of the programs."], "on r²SCAN": ["Aligned by the mean electrostatic potential, HSE06's valence-band top lies 0.70 eV below r²SCAN's, and its conduction-band bottom 0.39 eV above r²SCAN's, whose gap is 4.29 eV with the supercell's settings. Unless it is said below, a deep level stays put while those edges move, so its depth changes by that edge's shift.", "With r²SCAN, VASP also relaxed the states that are stable or nearly so in a larger supercell, of 144 atoms whose images lie 12.4 Å apart, and corrected them likewise. That changed their energies by +0.09 eV at +2, 0.00 eV at +1 with the hole trapped, −0.03 eV at 0 and −0.05 eV at −1. The results include those changes, while the structures and the relaxation that follows a capture are the first cell's. Any other charge takes the change of the nearest one that was repeated without a trapped carrier. Counting from the valence-band top, the first cell alone gave (+2/0) at 0.52 eV; (0/−1) at 3.77 eV. Not all of that is settled.", "At a charge of 0, it has 7 O at 2.14 to 2.38 Å, where Hf had 7 O at 2.04 to 2.25 Å. At a charge of −1, with one unpaired electron and 92% of the atoms' spin on one Ce, it has 7 O at 2.22 to 2.44 Å, where Hf had 7 O at 2.04 to 2.25 Å. At a charge of +2, it has 6 O at 2.12 to 2.33 Å, where Hf had 7 O at 2.04 to 2.25 Å (of which 1 O is now 3.00 Å away), and 2 O atoms have moved 0.6 to 0.8 Å off their sites, and two O have formed a bond of 1.50 Å.", "Of that relaxation, 0.32 eV is the correction for the cell's size, mostly for the ions' polarisation beyond it. The motion and its forces are only those within the cell. By the forces that set off that motion, the phonons' mean energy is 77 meV, and so the Huang–Rhys factor is 12. That makes the band 0.62 eV wide at half its height in the cold, and 0.65 eV at 300 K. The two states' parabolas cross 2.3 eV up, which is the classical barrier to capture without light. Any error in HSE06's gap passes into these energies. Stiff modes rule the phonons' mean energy, so the Huang–Rhys factor is a lower bound. This isn't the light of a transition within Ce's own d or f shells, which wasn't calculated. The hole is taken from its band's edge, though by this method it first traps itself in this crystal, by 0.35 eV, which would lower the zero-phonon line by as much. In our tests of an earlier version of this method in GaN, emission peaks were 0.15 to 0.9 eV too low, or 4 to 26% of its gap.", "Where Ce has a partly filled d or f shell, its levels are less sure, since r²SCAN misplaces such a shell. Spin–orbit coupling is left out, though it is strong in the f shell of Ce.", "At a charge of +2, some of the holes are in a bond between the host's own O atoms. In r²SCAN the lowest such bond that we found in the perfect crystal, calculated likewise, has its own level (+2/0) 0.42 eV above the valence-band top. The defect's state in r²SCAN lies only 0.09 eV lower than it would with such holes in such bonds far away, so they are taken as the host's, and that method counts no charge from +2 up. Whether a charge more positive than 0 is stable isn't known, since that turns on an energy that this method can't give.", "These numbers aren't settled, and are only for information. With the Fermi level at the valence-band top, the formation energy came out at −0.05 eV at a charge of +2 and 0.44 eV at +1. Counted from the valence-band top, the runs put the level (+2/0) at 0.46 eV.", "O₂ is taken as no richer than at 1000 K and 1 bar, and all else is at 0 K. With the Fermi level less than 0.75 eV below the conduction-band bottom its energy is below zero, so it would form until it had pushed the Fermi level back.", "HSE06 often makes so wide a gap too narrow, by a few tenths of an eV or, in the widest, by over 2 eV, so levels may lie further from one edge or both than is given, and one just inside the true gap may be missed. The edges' error also passes into the formation energies of charged states, and of those with a shallow or localised carrier.", "The chemical potentials rest on energies at 0 K in r²SCAN, by our DFT code, of the elements, the host and any competing phases, each relaxed within its symmetry and searched for lower magnetic states in small cells. Those phases were picked from lists of known and predicted crystals by earlier calculations and learned potentials' estimates, so one may have been missed. Unmeasured cells that seem to be only the host with a little of the guest weren't counted.", "The formation energy depends only on the difference between the two chemical potentials, and other pairs may give the same."], "on HSE06": ["Our DFT code then relaxed the perfect cell and four of the defect's structures in HSE06, on the same lattice. The perfect cell's atoms moved by up to 0.02 Å, which gained 0.10 eV, and the defect's structures were given the same moves beforehand. The valence-band top and the gap of 5.45 eV are HSE06's by our DFT code for the crystal's own cell, whose atoms were relaxed likewise, but on a k-mesh and with its symmetry kept. That widened the gap by 0.07 eV.", "At a charge of +2, some of the holes are in a bond between the host's own O atoms. In HSE06 the lowest such bond that we found in the perfect crystal, calculated likewise, has its own level (+2/0) 0.58 eV above the valence-band top. The defect's state in HSE06 lies only 0.07 eV lower than it would with such holes in such bonds far away, so they are taken as the host's, and that method counts no charge from +2 up. Whether a charge more positive than 0 is stable isn't known.", "At each structure's end our DFT code searched for a lower electronic state, with the net spin free. The atoms were held in that search, so it can miss a state that is lower only once they have moved. For the states that count it found none more than 0.03 eV lower.", "With r²SCAN, VASP also relaxed the states that are stable or nearly so in a larger supercell, of 144 atoms whose images lie 12.4 Å apart, and corrected them likewise. That changed their energies by +0.09 eV at +2, 0.00 eV at +1, −0.03 eV at 0 and −0.05 eV at −1. HSE06 wasn't run in that cell, and its energies at those charges are given the same changes. Any other charge takes the change of the nearest one that was repeated without a trapped carrier. Where its own hole is spread and not trapped, that state takes the change of the one without it.", "As the Fermi level rises through the gap, the defect's charge seems to go from +2 to 0, then −1. (+2/0) isn't settled, and came out 0.62 eV above the valence-band top and 4.83 eV below the conduction-band bottom. It takes more than one electron at once (negative U), and there the charge +1 lies 0.35 eV higher. (0/−1) lies 3.58 eV above the valence-band top and 1.87 eV below the conduction-band bottom.", "Not all of that study's levels are settled.", "At a charge of 0, it has 7 O at 2.13 to 2.37 Å, where Hf had 7 O at 2.05 to 2.25 Å. At a charge of −1, with one unpaired electron and 97% of the atoms' spin on one Ce, it has 7 O at 2.22 to 2.43 Å, where Hf had 7 O at 2.05 to 2.25 Å. At a charge of +2, it has 6 O at 2.11 to 2.31 Å, where Hf had 7 O at 2.05 to 2.25 Å (of which 1 O is now 3.01 Å away), and 2 O atoms have moved 0.6 to 0.8 Å off their sites, and two O have formed a bond of 1.47 Å.", "The defect's own relaxation in HSE06 gained 0.05 eV at +2, 0.05 eV at +1, 0.02 eV at 0 and 0.02 eV at −1.", "At a charge of −1 the defect can capture a hole from the valence-band top, which frees 3.58 eV. The atoms then move, by 1.3 amu^½ Å in mass-weighted distance, and give 0.99 eV to phonons, so the emission peaks at 2.58 eV. Of that relaxation, 0.34 eV is the correction for the cell's size, mostly for the ions' polarisation beyond it. The motion and its forces are only those within the cell. By the forces that set off that motion, the phonons' mean energy is 78 meV, and so the Huang–Rhys factor is 13. That makes the band 0.65 eV wide at half its height in the cold, and 0.69 eV at 300 K. The two states' parabolas cross 1.7 eV up, which is the classical barrier to capture without light. Any error in HSE06's gap passes into these energies. Stiff modes rule the phonons' mean energy, so the Huang–Rhys factor is a lower bound. This isn't the light of a transition within Ce's own d or f shells, which wasn't calculated. This hybrid's light, as it's calculated here, wasn't checked against measurement.", "Where Ce has a partly filled d or f shell, its levels are less sure, since its starting structures and spins come from semilocal functionals, and a hybrid too can misplace such a shell. Spin–orbit coupling is left out, though it is strong in the f shell of Ce.", "HSE06 often makes so wide a gap too narrow, by a few tenths of an eV or, in the widest, by over 2 eV, so levels may lie further from one edge or both than is given, and one just inside the true gap may be missed."], "on DD-RSH-CAM": ["Our DFT code then relaxed the perfect cell and four of the defect's structures in DD-RSH-CAM, on the same lattice. The perfect cell's atoms moved by up to 0.06 Å, which gained 0.20 eV, and the defect's structures were given the same moves beforehand. The valence-band top and the gap of 6.53 eV are DD-RSH-CAM's by our DFT code for the crystal's own cell, whose atoms were relaxed likewise, but on a k-mesh and with its symmetry kept. That widened the gap by 0.14 eV. DD-RSH-CAM's share of exact exchange falls from 100% at short range to 21% at long range, which is the inverse of the crystal's electronic permittivity, and is half way between at 0.3 Å. Where a band edge is made of d levels whose shell isn't full, DD-RSH-CAM's gap can be far too wide: by 1 to 3 eV in the monoxides from MnO to NiO (Liu et al., 2020, J. Phys.: Condens. Matter 32, 015502). In our tests it is 0.7 eV too wide in TiO₂, whose shell is empty, and in LiCoO₂, whose cobalt has no moment, it is 6.5 eV where HSE06 gives 4.2.", "At a charge of +2, some of the holes are in a bond between the host's own O atoms. In DD-RSH-CAM the lowest such bond that we found in the perfect crystal, calculated likewise, has its own level (+2/0) 1.29 eV above the valence-band top. The defect's state in DD-RSH-CAM lies about as low as it would with such holes in such bonds far away, so they are taken as the host's, and that method counts no charge from +2 up. Whether a charge more positive than 0 is stable isn't known.", "At each structure's end our DFT code searched for a lower electronic state, with the net spin free. The atoms were held in that search, so it can miss a state that is lower only once they have moved. For the states that count it found none more than 0.03 eV lower.", "With r²SCAN, VASP also relaxed the states that are stable or nearly so in a larger supercell, of 144 atoms whose images lie 12.4 Å apart, and corrected them likewise. That changed their energies by +0.09 eV at +2, 0.00 eV at +1, −0.03 eV at 0 and −0.05 eV at −1. DD-RSH-CAM wasn't run in that cell, and its energies at those charges are given the same changes. Any other charge takes the change of the nearest one that was repeated without a trapped carrier. Where its own hole is spread and not trapped, that state takes the change of the one without it.", "As the Fermi level rises through the gap, the defect's charge seems to go from +2 to 0, then −1. (+2/0) isn't settled, and came out 1.31 eV above the valence-band top and 5.21 eV below the conduction-band bottom. It takes more than one electron at once (negative U), and there the charge +1 lies 0.21 eV higher. (0/−1) lies 4.39 eV above the valence-band top and 2.14 eV below the conduction-band bottom.", "That puts (+2/0) 4.92 eV and (0/−1) 1.63 eV below HSE06's conduction-band bottom. Not all of that study's levels are settled.", "At a charge of 0, it has 7 O at 2.14 to 2.35 Å, where Hf had 7 O at 2.05 to 2.26 Å. At a charge of −1, with one unpaired electron and 98% of the atoms' spin on one Ce, it has 7 O at 2.22 to 2.42 Å, where Hf had 7 O at 2.05 to 2.26 Å. At a charge of +2, it has 6 O at 2.11 to 2.31 Å, where Hf had 7 O at 2.05 to 2.26 Å (of which 1 O is now 3.02 Å away), and one O atom has moved 0.8 Å away from the defect's site, and two O have formed a bond of 1.45 Å.", "The defect's own relaxation in DD-RSH-CAM gained 0.08 eV at +2, 0.12 eV at +1, 0.03 eV at 0 and 0.03 eV at −1.", "At a charge of −1 the defect can capture a hole from the valence-band top, which frees 4.39 eV. The atoms then move, by 1.4 amu^½ Å in mass-weighted distance, and give 1.14 eV to phonons, so the emission peaks at 3.25 eV. Of that relaxation, 0.35 eV is the correction for the cell's size, mostly for the ions' polarisation beyond it. The motion and its forces are only those within the cell. By the forces that set off that motion, the phonons' mean energy is 79 meV, and so the Huang–Rhys factor is 15. That makes the band 0.71 eV wide at half its height in the cold, and 0.74 eV at 300 K. The two states' parabolas cross 2.3 eV up, which is the classical barrier to capture without light. Any error in DD-RSH-CAM's gap passes into these energies. Stiff modes rule the phonons' mean energy, so the Huang–Rhys factor is a lower bound. This isn't the light of a transition within Ce's own d or f shells, which wasn't calculated. This hybrid's light, as it's calculated here, wasn't checked against measurement.", "Where Ce has a partly filled d or f shell, its levels are less sure, since its starting structures and spins come from semilocal functionals, and a hybrid too can misplace such a shell. Spin–orbit coupling is left out, though it is strong in the f shell of Ce."]}, "run_times": ["HSE06 single point, with a search for lower states, in our DFT code, 2 runs (72 atoms): 216 to 518 s each on 8 vCPUs (AMD EPYC).", "HSE06 relaxation, with a search for lower states, in our DFT code, 5 runs (72 atoms): 307 to 2,933 s each on 8 vCPUs (AMD EPYC, Intel Xeon).", "HSE06 band edges of the host in our DFT code (12 atoms): 26 s on 16 vCPUs (AMD EPYC).", "HSE06 relaxation of the host's own cell in our DFT code (12 atoms): 180 s on 8 vCPUs (Intel Xeon).", "HSE06 band edges of the host in our DFT code (12 atoms): 40 s on 8 vCPUs (AMD EPYC).", "DD-RSH-CAM single point, with a search for lower states, in our DFT code, 2 runs (72 atoms): 568 to 738 s each on 8 vCPUs (AMD EPYC).", "DD-RSH-CAM relaxation, with a search for lower states, in our DFT code, 5 runs (72 atoms): 609 to 10,648 s each on 8 vCPUs (AMD EPYC, Intel Xeon).", "DD-RSH-CAM band edges of the host in our DFT code (12 atoms): 32 s on 16 vCPUs (AMD EPYC).", "DD-RSH-CAM relaxation of the host's own cell in our DFT code (12 atoms): 278 s on 8 vCPUs (Intel Xeon).", "DD-RSH-CAM band edges of the host in our DFT code (12 atoms): 132 s on 8 vCPUs (AMD EPYC).", "HSE06 single point of a reference in our DFT code, 2 runs (1 to 2 atoms): 25 to 61 s each on 8 vCPUs (AMD EPYC).", "r²SCAN single point, with a search for lower states, in our DFT code, 4 runs (72 atoms): 38 to 143 s each on 8 vCPUs (AMD EPYC, Intel Xeon).", "r²SCAN single point of a reference in our DFT code, 2 runs (1 to 2 atoms): 3 to 7 s each on 8 vCPUs (AMD EPYC).", "G₀W₀ of the host in our DFT code (12 atoms): 14 s on 16 vCPUs (AMD EPYC).", "G₀W₀ of a doped supercell in our DFT code (72 atoms): 67 s on 16 vCPUs (AMD EPYC)."]}